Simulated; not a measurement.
{"material": "AlN with Zn on 16.7% of the cation sites and Ti on 16.7% of the cation sites, as a (0001) film at -3% biaxial strain", "series": ["AlN with 8 X on cation sites and 8 Ti on cation sites, in a cell of 48 formula units, as a film at -3% strain: the element X changes", "AlN with n Zn on cation sites and n Ti on cation sites, in a cell of 48 formula units, as a film at -3% strain: the number n changes", "AlN with 8 Zn on cation sites and 8 Ti on cation sites, in a cell of 48 formula units, as a film: the strain changes", "AlN with 8 Zn on cation sites and 8 X on cation sites, in a cell of 48 formula units, as a film at -3% strain: the element X changes"], "method": "Plane-wave PAW DFT in our DFT code, with static nuclei, in a neutral periodic cell of 48 formula units, Al32Zn8Ti8N48. Structures were searched with the learned potential PET-MAD, which also proposed the steps, and relaxed on r²SCAN+rVV10's forces at the k-point (¼, ¼, ¼). Values in r²SCAN, PBEsol and LDA are each relaxed again in that functional, on its own lattice, and HSE06's are single points on the r²SCAN+rVV10 structures. Energies, gaps and charges are taken on four k-points that include Γ, after a search for lower electronic states, which also tries spin in the main method, and in the others if the gap is narrow. A gap is between the last filled and the first empty level there, a defect's included. The smooth cutoff is centred at 570 eV, or 510 eV in HSE06. The film is a bulk cell with no surfaces, whose plane is held at this strain from the same composition's stress-free wurtzite phase (positive is tensile). Its height is free. The cations are in one fixed quasi-random arrangement. Coordinations are Hoppe's effective ones, with their weighted bond lengths. The layered structure is the wurtzite's own cell, relaxed with each column's mean buckling held at zero, so it needn't be a minimum. Two cells' levels are lined up by the mean electrostatic potential at their N atoms. There is no vibrational, surface or interface energy.", "known_errors": ["The checks against measurements give mean differences, for r²SCAN+rVV10 unless another method is named. Our marks were set beforehand. A value's is in brackets, and changes between compositions or stresses have to be within 50% of their size, with 80% going the right way.", "The lattice constant a, against AlScN and GaScN films: 0.8% off on 13 values (mark 1%); the changes are 31% off; 9 of 9 go the right way. This met our marks.", "The ratio c/a, against AlScN, AlBN, GaScN and ZnMgO films: 0.9% off on 20 values (mark 1.5%); the changes are 33% off; 12 of 12 go the right way. This met our marks.", "The HSE06 gap, against AlScN, AlBN, AlYN and ZnMgO films: 12% off on 13 values (mark 10%); the changes are 39% off; 7 of 8 go the right way. This missed our marks.", "The dopant's share past which rock salt is lower than wurtzite, against where it first appears in films: 33% off on 4 values (mark 25%). This missed our marks. It's 49% against 35 to 40% in AlScN, 37% against 58% in ZnMgO, and 19% against 30% in AlCrN.", "Other dopants weren't checked, nor the effects of vacancies or strain.", "VASP's r²SCAN+rVV10 differs by 1% on 7 energies (of 339 meV per formula unit on average).", "In undoped crystals, on 33 energies (of 350 meV per formula unit on average), the differences from the RPA are 3% for r²SCAN+rVV10, 5% for r²SCAN, 9% for PBEsol, 6% for LDA and 4% for HSE06.", "A doped cell's stress-free phases are searched twice, the second time harder. So a lower form may remain.", "Another quasi-random arrangement of the dopants changed 36 energies between phases by 5% on average, and 27 meV per formula unit at most."], "energy_over_the_wurtzite_phase_meV_per_formula_unit": {"layered hexagonal (held flat)": {"r²SCAN+rVV10": 564.9, "r²SCAN": 563.6, "PBEsol": 527.0, "LDA": 542.5, "HSE06": 564.3, "methods_agree_on_the_sign": "yes"}}, "lowest_of_these": {"r²SCAN+rVV10": "wurtzite", "r²SCAN": "wurtzite", "PBEsol": "wurtzite", "LDA": "wurtzite", "HSE06": "wurtzite"}, "changes": {"from": "AlN with Zn on 16.7% of the cation sites and Ti on 16.7% of the cation sites, as a (0001) film at 0% biaxial strain", "the layered hexagonal (held flat) phase's energy over the wurtzite phase's, in meV per formula unit": {"r²SCAN+rVV10": 237.0, "r²SCAN": 229.1, "PBEsol": 233.7, "LDA": 246.1, "HSE06": 232.8, "methods_agree_on_the_sign": "yes"}, "the wurtzite phase's gap, in eV": {"r²SCAN+rVV10": -0.19, "r²SCAN": -0.19, "PBEsol": -0.2, "LDA": -0.2, "HSE06": -0.22, "methods_agree_on_the_sign": "yes"}, "the wurtzite phase's last filled and first empty levels, in eV": {"HSE06": [0.08, -0.14]}}, "phases": {"wurtzite": {"search": "PET-MAD relaxed 17 starts, of which 17 kept this phase, and r²SCAN+rVV10 refined 1.", "r²SCAN+rVV10": {"a_A": 3.069, "c_A": 5.145, "c_over_a": 1.676, "mean_u": 0.3729, "least_and_most_buckling_of_a_column_A": [0.55, 0.73], "volume_per_cation_site_A3": 20.98, "by_element": {"Al": {"coordination": 3.9, "bond_A": 1.866, "bader_charge_e": 2.5}, "Zn": {"coordination": 3.9, "bond_A": 1.993, "bader_charge_e": 1.1}, "Ti": {"coordination": 3.9, "bond_A": 1.899, "bader_charge_e": 2.02}, "N": {"coordination": 3.9, "bond_A": 1.887, "bader_charge_e": -2.19}}, "mean_stress_in_the_plane_GPa": -12.8}, "r²SCAN": {"a_A": 3.073, "c_A": 5.152}, "PBEsol": {"a_A": 3.073, "c_A": 5.153}, "LDA": {"a_A": 3.048, "c_A": 5.11}, "gap_eV": {"r²SCAN+rVV10": 1.38, "r²SCAN": 1.39, "PBEsol": 1.15, "LDA": 1.12, "HSE06": 2.27}}, "layered hexagonal (held flat)": {"r²SCAN+rVV10": {"a_A": 3.069, "c_A": 4.758, "c_over_a": 1.551, "mean_u": 0.5, "least_and_most_buckling_of_a_column_A": [0.0, 0.0], "volume_per_cation_site_A3": 19.4, "by_element": {"Al": {"coordination": 3.2, "bond_A": 1.772, "bader_charge_e": 2.52}, "Zn": {"coordination": 3.1, "bond_A": 1.856, "bader_charge_e": 1.11}, "Ti": {"coordination": 3.4, "bond_A": 1.839, "bader_charge_e": 2.02}, "N": {"coordination": 3.3, "bond_A": 1.797, "bader_charge_e": -2.2}}, "mean_stress_in_the_plane_GPa": -47.9}, "r²SCAN": {"a_A": 3.073, "c_A": 4.81}, "PBEsol": {"a_A": 3.073, "c_A": 4.73}, "LDA": {"a_A": 3.048, "c_A": 4.672}, "gap_eV": {"r²SCAN+rVV10": 1.08, "r²SCAN": 1.13, "PBEsol": 0.81, "LDA": 0.75, "HSE06": 1.92}, "last_filled_and_first_empty_levels'_shifts_from_the_wurtzite_phase_eV": {"HSE06": [0.44, 0.09]}}}, "r²SCAN+rVV10_structure_of_the_wurtzite_phase": {"cell_A": [[9.206, 0.0, 0.0], [0.0, 10.63, 0.0], [0.0, 0.0, 10.289]], "fractional_positions": {"Al": "0.9956 0.0024 0.9983; 0.1656 0.2459 0.0014; 0.0034 0.1640 0.2501; 0.9970 0.0035 0.5027; 0.1668 0.2461 0.5039; 0.0001 0.1668 0.7491; 0.1652 0.4125 0.7463; 0.9975 0.6692 0.2579; 0.1644 0.9238 0.2506; 0.9989 0.4986 0.5095; 0.9938 0.6675 0.7443; 0.1648 0.9231 0.7476; 0.3301 0.1651 0.2514; 0.4999 0.4108 0.2505; 0.5007 0.2454 0.4995; 0.3331 0.4980 0.9993; 0.5042 0.7524 0.9902; 0.5016 0.9242 0.2540; 0.5071 0.7560 0.5035; 0.5006 0.9168 0.7476; 0.8333 0.2445 0.9941; 0.6662 0.1627 0.2533; 0.6665 0.0003 0.4999; 0.8339 0.2456 0.5030; 0.6649 0.1649 0.7427; 0.8303 0.4141 0.7454; 0.6643 0.4996 0.9937; 0.8330 0.9227 0.2550; 0.6685 0.4985 0.5052; 0.8326 0.7546 0.5039; 0.6666 0.6670 0.7488; 0.8325 0.9194 0.7491", "Zn": "0.1681 0.4106 0.2565; 0.3404 0.9970 0.0028; 0.3380 0.0037 0.5036; 0.3350 0.1641 0.7468; 0.5027 0.4125 0.7494; 0.3357 0.6722 0.7506; 0.6668 0.9968 0.0005; 0.8256 0.7568 0.9990", "Ti": "0.9991 0.4988 0.9952; 0.1623 0.7558 0.9964; 0.1677 0.7554 0.5026; 0.5002 0.2450 0.9982; 0.3345 0.6680 0.2416; 0.3351 0.4963 0.5037; 0.8367 0.4126 0.2513; 0.6688 0.6686 0.2500", "N": "0.9978 0.0001 0.1854; 0.1645 0.2423 0.1829; 0.9993 0.1674 0.4344; 0.1626 0.4178 0.4492; 0.9983 0.0032 0.6845; 0.1555 0.2529 0.6837; 0.0006 0.1683 0.9358; 0.1682 0.4147 0.9359; 0.9935 0.5082 0.1852; 0.1593 0.7528 0.1913; 0.9975 0.6634 0.4411; 0.1526 0.9139 0.4321; 0.9978 0.5001 0.6920; 0.1529 0.7563 0.6844; 0.0034 0.6609 0.9285; 0.1570 0.9162 0.9323; 0.3327 0.9980 0.2003; 0.5017 0.2473 0.1920; 0.3318 0.1787 0.4316; 0.5079 0.4158 0.4333; 0.3324 0.9879 0.6917; 0.5093 0.2457 0.6755; 0.3315 0.1735 0.9438; 0.4978 0.4176 0.9489; 0.3424 0.5017 0.1856; 0.5030 0.7551 0.1822; 0.3411 0.6694 0.4318; 0.5116 0.9116 0.4324; 0.3236 0.4983 0.6817; 0.5104 0.7518 0.6810; 0.3312 0.6661 0.9534; 0.5020 0.9076 0.9267; 0.6685 0.0007 0.1974; 0.8338 0.2474 0.1834; 0.6701 0.1672 0.4354; 0.8358 0.4154 0.4391; 0.6684 0.9996 0.6827; 0.8343 0.2496 0.6859; 0.6695 0.1742 0.9266; 0.8305 0.4138 0.9352; 0.6675 0.4966 0.1850; 0.8349 0.7531 0.2010; 0.6701 0.6642 0.4368; 0.8352 0.9177 0.4394; 0.6773 0.5055 0.6831; 0.8320 0.7520 0.6860; 0.6596 0.6590 0.9332; 0.8433 0.9219 0.9276"}}, "run_times": ["one phase's search with PET-MAD, and its r²SCAN+rVV10 relaxations in our DFT code, 2 runs (96 atoms): 131 to 194 s each on 8 vCPUs (AMD EPYC).", "one phase's r²SCAN+rVV10 relaxations in our DFT code as a clamped film, with starts and steps from PET-MAD (96 atoms): 147 s on 8 vCPUs (Intel Xeon).", "one route's r²SCAN+rVV10 relaxations and elastic bands in our DFT code, with starts and steps from PET-MAD (96 atoms): 1,037 s on 8 vCPUs (AMD EPYC 9755).", "r²SCAN+rVV10 single points in our DFT code, with a search for lower electronic states and Bader charges (96 atoms): 673 s on 8 vCPUs (AMD EPYC 9755).", "the phases, bands and saddle relaxed again in r²SCAN, in our DFT code, with steps from PET-MAD (96 atoms): 492 s on 8 vCPUs (AMD EPYC 9755).", "r²SCAN single points in our DFT code, with a search for lower electronic states (96 atoms): 298 s on 8 vCPUs (AMD EPYC 9755).", "the phases, bands and saddle relaxed again in PBEsol, in our DFT code, with steps from PET-MAD (96 atoms): 628 s on 8 vCPUs (AMD EPYC 9755).", "PBEsol single points in our DFT code, with a search for lower electronic states (96 atoms): 79 s on 8 vCPUs (AMD EPYC 9755).", "the phases, bands and saddle relaxed again in LDA, in our DFT code, with steps from PET-MAD (96 atoms): 730 s on 8 vCPUs (AMD EPYC 9755).", "LDA single points in our DFT code, with a search for lower electronic states (96 atoms): 45 s on 8 vCPUs (AMD EPYC 9755).", "HSE06 single points in our DFT code, with a search for lower electronic states (96 atoms): 58 s on one H100."]}